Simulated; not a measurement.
{"formula": "Y3FeIn2Al3", "space_group": "P-62m", "property": "relaxed structure and formation energy", "method": {"name": "r²SCAN", "program": "dft", "known_error": "On magnetic metals in our tests, it missed measured formation enthalpies by 0.08 eV per atom and volumes by 2% on average. Its competing phases and elements may have used any of our builds. Put on one zero, their energies agreed within 0.13 meV per atom in nine of ten, but about one magnetic run in fifty ended in another state."}, "notes": ["A learned potential took the relaxation's first steps, and DFT finished it. No distortion of lower symmetry was looked for, except any that an order of spins or orbitals brings, so the crystal may be unstable against one.", "The hull is built from a list of measured and predicted phases of these elements, in the same method. Most of those were relaxed by a learned potential and then loosely by DFT, which in a few left the potential's cell as it was.", "In our tests the cohesive energies of 22 transition metals missed by 0.4 eV per atom on average, and a compound carries its elements' errors in proportion.", "The states at the Fermi level are averaged over about 0.1 eV.", "Our list of phases has no other structure of this formula, so none was compared.", "r²SCAN puts the magnetic metals Cr, Fe and Co too low in energy beside many of their compounds, so one that has been made can seem unstable, most of all where that element is among its competing phases. In our tests, the formation energies of CoSb, Co₂P, Zr₂Co, HfCo₂, FeGe, FeSi and Cr₃Si lay about 0.1 to 0.2 eV per atom above measured ones, but those of Pt's alloys with Cr or Fe (CrPt₃, FePt, FePt₃ and Fe₃Pt) lay about as far below.", "r²SCAN can give a metal moments that are too large, or that the real one lacks, and can choose the wrong order."], "caution": "Some of these results are doubtful; see the notes after them.", "values": {"formation_energy_eV_per_atom": -0.47, "energy_above_hull_meV_per_atom": 69, "cohesive_energy_eV_per_atom": 4.09, "band_gap_eV": 0.0, "states_at_fermi_level_per_eV_per_atom": 0.28, "unenhanced_sommerfeld_coefficient_mJ_per_K2_per_mol_of_atoms": 0.66, "density_g_per_cm3": 5.37, "volume_Å3_per_atom": 21.76, "magnetic_order": "antiferromagnetic", "kind_of_order_is_decided_in_this_method": true, "net_moment_μB_per_formula_unit": 0.0, "dimensions_of_bonding": 3, "is_polar": false, "nearest_neighbours_Å": {"Fe–Al": 2.72, "In–Al": 2.87, "Y–Fe": 2.89}, "neighbours": {"Y": "1 Fe at 2.89 Å, 4 In at 3.10 Å and 6 Al (4 at 3.33 and 2 at 3.46 Å)", "Fe": "6 Al at 2.72 Å and 3 Y at 2.89 Å", "In": "3 Al at 2.87 Å and 6 Y at 3.10 Å", "Al": "2 Fe at 2.72 Å, 2 Al at 2.80 Å, 2 In at 2.87 Å and 6 Y (4 at 3.33 and 2 at 3.46 Å)"}, "shortest_distances_of_other_pairs_Å": {"Y–Y": 3.79}, "lowest_mixture_of_other_formulas": [{"formula": "YAl2", "space_group": "Fd-3m", "share_of_atoms": 0.444, "formation_energy_eV_per_atom": -0.581, "structure_is_from": "the Materials Project"}, {"formula": "YIn", "space_group": "Cmcm", "share_of_atoms": 0.259, "formation_energy_eV_per_atom": -0.621, "structure_is_by_analogy": true}, {"formula": "Fe3Al", "space_group": "R-3m", "share_of_atoms": 0.148, "formation_energy_eV_per_atom": -0.188, "structure_is_from": "our own calculations"}, {"formula": "Y3In5", "space_group": "Pnma", "share_of_atoms": 0.148, "formation_energy_eV_per_atom": -0.621, "structure_is_from": "the Materials Project"}], "energy_above_that_mixture_meV_per_atom": 69}, "structure": {"cell": {"a": 7.187, "c": 4.378}, "sites": [["Y", "3f", 0.4021, 0, 0], ["Fe", "1a", 0, 0, 0], ["In", "2d", "1/3", "2/3", 0.5], ["Al", "3g", 0.7753, 0, 0.5]], "relaxed_in": "r²SCAN", "before_relaxation": {"source": "a calculated one from the Alexandria database", "space_group": "P-62m", "cell": {"a": 7.177, "c": 4.384}, "sites": [["Y", "3f", 0.386, 0, 0], ["Fe", "1a", 0, 0, 0], ["In", "2d", "1/3", "2/3", 0.5], ["Al", "3g", 0.783, 0, 0.5]]}}, "notes_on_the_results": {"notes": ["The formation energy is relative to hcp Y (ferromagnetic in r²SCAN, unlike the real metal; the moments lower that metal by about 40 meV per Y atom), ferromagnetic bcc Fe, tetragonal In and fcc Al.", "The YIn in the mixture lies 17 meV per atom below a measured form, which is in space group Pm-3m (COD 1539397).", "In its magnetic order, a distortion shifts atoms by up to 0.04 Å, which is averaged out in the structure that is given.", "It has no gap, as the valence and conduction bands overlap, by at least 0.55 eV."]}, "run_times": {"relaxation_and_ground_state": ["The learned potential PET-OMat, first guess at the structure, which DFT may not use (9 atoms): 7 s on 4 vCPUs (Intel Xeon).", "r²SCAN single point, 4 runs (9 atoms, spin-polarised): from 35 s (96 k-points) to 62 s (539 k-points) on 4 vCPUs (AMD EPYC), summing to 3.0 min.", "r²SCAN single point (18 atoms, 180 k-points, spin-polarised, light settings): 17 s on 16 vCPUs (AMD EPYC).", "r²SCAN relaxation (9 atoms, 243 k-points, spin-polarised, 6 steps): 64 s on 16 vCPUs (AMD EPYC).", "r²SCAN single point (9 atoms, 324 k-points, light settings): 11 s on 4 vCPUs (AMD EPYC).", "r²SCAN single point, 5 runs (18 atoms, spin-polarised): from 20 s (162 k-points, light settings) to 52 s (240 k-points) on 16 vCPUs (AMD EPYC), summing to 2.8 min.", "r²SCAN relaxation, 2 runs (18 atoms, spin-polarised): 28 s (96 k-points, 5 steps) and 52 s (240 k-points, 4 steps) on 16 vCPUs (AMD EPYC).", "r²SCAN single point with band energies, 3 runs (18 atoms, 240 k-points, spin-polarised): from 35 s (bands at 17 k-points) to 64 s (bands at 126 k-points) on 16 vCPUs (AMD EPYC), summing to 2.6 min.", "Together these used 2.4 vCPU-hours."]}}